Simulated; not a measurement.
{"material": "amorphous Mg₀.₉Al₀.₁O₁.₀₅ on GaN", "family": "amorphous insulators on GaN and silicon carbide", "design": {"channel": "GaN", "host": "Mg", "guest": "Al", "share": 0.1, "nitrogen": 0}, "what": "one cell of amorphous Mg₀.₉Al₀.₁O₁.₀₅", "formula": "Al6Mg58O67", "method": "Quenched from the melt with the learned potential PET-MAD, which also gave the vibrations, and relaxed with its cell in r²SCAN (our DFT code). The gap with vibrations is from one snapshot, so its difference from the gap at rest is noisy. A gap is at Γ. It passes over one filled level for every 20 anions, and up to as many empty ones that are spread over fewer than ten atoms. The optical permittivity is from r²SCAN in VASP.", "check_against_measurements": {"summary": "Barriers for holes were compared with 18 photoemission values from three groups, mostly of simple oxides on GaN. A change of insulator within one group's values was 0.63 eV off, against 1.03 eV for predicting no change, but among the metal oxides alone it was hardly better than predicting no change. Barriers for electrons failed the same check (1.6 eV off, no better than no change), and oxynitrides, the interface's own dipole and the other properties are unchecked.", "properties": {"barrier for holes": {"bar": "missed, with an error in a change of 0.63 eV, where 0.5 was allowed and predicting no change gives 1.03", "least_change_taken_as_resolved": "0.65 eV"}}, "failed": {"barrier for electrons": "an error in a change of 1.63 eV, against a bar of 0.50 and 1.60 for predicting no change"}}, "known_limit": "Against 12 measured cases on GaN and SiC, ten of this method's conduction edges were within about 0.8 eV, as often high as low. MgO's was about 3 eV too low, and that of an oxide of Al and Ti 1.5 eV too high. So a change in the barrier for electrons between insulators was no better than predicting none.", "caveats": ["By our own rule, a cell is partly crystallised if its cations' strongest Bragg peak is over half a perfect crystal's. Glassy ones have 0.15 to 0.4 of it, and some lie between.", "The hybrid's gaps of these glasses can miss those of real films by about 2 eV either way. Silica's is 9.9 eV against a measured 8.9 (Afanas'ev and Stesmans, 2000), and MgO's barriers on GaN are 2.3 eV for holes and 0.1 for electrons, against a measured 1.2 and 2.8 (Supardan and colleagues, 2019)."], "quench_ps": 14.1, "partly_crystallised": false, "density_g_cm3": 2.756, "optical_permittivity_zz": 2.784, "gap_ev": {"r2scan": 3.144, "hse06": 4.137, "dielectric_dependent_pbe0": 5.893, "dielectric_dependent_pbe0_with_vibrations": 5.589}, "cations": {"Al": {"anions_around": 4.0, "median_bond_angstrom": 1.757}, "Mg": {"anions_around": 4.31, "median_bond_angstrom": 2.012}}, "largest_force_left_ev_angstrom": 0.031, "structure_from_learned_potential": {"lattice_angstrom": [[11.664, 0.0, 0.0], [0.0, 11.664, 0.0], [0.0, 0.0, 11.664]], "sites_fractional": [["Mg", 0.2743, 0.0228, 0.0728], ["Mg", 0.8909, 0.9916, 0.4962], ["Mg", 0.1761, 0.8464, 0.2402], ["Mg", 0.7029, 0.1576, 0.8945], ["O", 0.3387, 0.4277, 0.2915], ["O", 0.0625, 0.5894, 0.9407], ["O", 0.9649, 0.6864, 0.4637], ["O", 0.2595, 0.9421, 0.7082], ["Mg", 0.4845, 0.0039, 0.7656], ["O", 0.5615, 0.4605, 0.4066], ["Mg", 0.6371, 0.3095, 0.7182], ["O", 0.5985, 0.8795, 0.7462], ["O", 0.3696, 0.5573, 0.558], ["Mg", 0.9978, 0.989, 0.9665], ["O", 0.0595, 0.0766, 0.7757], ["O", 0.2186, 0.09, 0.5301], ["Mg", 0.3134, 0.2126, 0.59], ["Mg", 0.4239, 0.9521, 0.2424], ["Mg", 0.0279, 0.8407, 0.3923], ["O", 0.9731, 0.5007, 0.6275], ["O", 0.5479, 0.1408, 0.8318], ["O", 0.6531, 0.6115, 0.2401], ["Mg", 0.5326, 0.1835, 0.5237], ["O", 0.0368, 0.7572, 0.231], ["Mg", 0.5605, 0.8775, 0.5799], ["Mg", 0.6682, 0.5014, 0.8698], ["O", 0.7707, 0.5537, 0.4579], ["O", 0.7155, 0.6708, 0.8582], ["Mg", 0.0957, 0.2394, 0.7354], ["Mg", 0.9951, 0.757, 0.6233], ["Al", 0.3352, 0.7817, 0.42], ["Mg", 0.642, 0.4773, 0.5579], ["O", 0.824, 0.0181, 0.8818], ["Mg", 0.8968, 0.1109, 0.7633], ["Mg", 0.8304, 0.7511, 0.9598], ["O", 0.7344, 0.4673, 0.709], ["Mg", 0.4083, 0.5385, 0.397], ["Mg", 0.8875, 0.832, 0.1813], ["O", 0.2618, 0.2169, 0.7709], ["Mg", 0.0304, 0.4293, 0.9834], ["O", 0.868, 0.1355, 0.4151], ["O", 0.574, 0.8783, 0.2297], ["Mg", 0.3375, 0.9711, 0.5568], ["Mg", 0.5314, 0.6125, 0.0989], ["Mg", 0.4867, 0.3332, 0.3242], ["O", 0.9895, 0.8227, 0.9243], ["O", 0.7578, 0.3794, 0.2753], ["Mg", 0.0231, 0.6362, 0.1082], ["O", 0.6461, 0.8315, 0.4487], ["Mg", 0.8193, 0.1928, 0.5757], ["O", 0.2121, 0.3447, 0.5454], ["O", 0.9727, 0.2404, 0.2046], ["O", 0.5147, 0.3013, 0.1667], ["Mg", 0.8866, 0.3769, 0.7285], ["O", 0.8518, 0.8872, 0.3585], ["Mg", 0.2424, 0.3312, 0.9048], ["Mg", 0.3561, 0.2441, 0.1484], ["Mg", 0.3313, 0.5883, 0.8933], ["Mg", 0.2716, 0.7812, 0.741], ["Mg", 0.4375, 0.2663, 0.8115], ["O", 0.0224, 0.9036, 0.5492], ["Mg", 0.9984, 0.4072, 0.2376], ["O", 0.1112, 0.7009, 0.733], ["O", 0.0338, 0.3703, 0.8268], ["O", 0.1933, 0.7478, 0.3922], ["Mg", 0.581, 0.7401, 0.3249], ["O", 0.4123, 0.087, 0.1442], ["O", 0.3024, 0.8764, 0.1425], ["O", 0.9246, 0.9952, 0.1248], ["Mg", 0.7741, 0.5446, 0.117], ["Mg", 0.5947, 0.1517, 0.1626], ["O", 0.5562, 0.3808, 0.8522], ["O", 0.4259, 0.6931, 0.3421], ["Mg", 0.0884, 0.625, 0.3402], ["O", 0.7504, 0.8545, 0.0665], ["Al", 0.0944, 0.7255, 0.8847], ["O", 0.6013, 0.0186, 0.0378], ["Mg", 0.5096, 0.3877, 0.0182], ["O", 0.6788, 0.2776, 0.5363], ["O", 0.7342, 0.1891, 0.0591], ["O", 0.4185, 0.6856, 0.7762], ["O", 0.4033, 0.2295, 0.4283], ["O", 0.2226, 0.2013, 0.2522], ["O", 0.5946, 0.6359, 0.6156], ["O", 0.3889, 0.5321, 0.0437], ["Mg", 0.0495, 0.3647, 0.5315], ["O", 0.6382, 0.5045, 0.0322], ["Mg", 0.2228, 0.0578, 0.8398], ["O", 0.8669, 0.6758, 0.1011], ["Mg", 0.327, 0.4271, 0.6463], ["Mg", 0.8277, 0.2974, 0.1343], ["Mg", 0.1182, 0.0039, 0.6336], ["O", 0.3961, 0.7935, 0.5656], ["O", 0.8145, 0.0363, 0.6351], ["Al", 0.6888, 0.4988, 0.3349], ["O", 0.0035, 0.4605, 0.3996], ["O", 0.9052, 0.4381, 0.0911], ["O", 0.2597, 0.4697, 0.7977], ["O", 0.9665, 0.2566, 0.6265], ["O", 0.1126, 0.5322, 0.2033], ["Mg", 0.2624, 0.3092, 0.3807], ["Mg", 0.2219, 0.0687, 0.3646], ["Al", 0.6059, 0.8754, 0.0819], ["O", 0.7848, 0.2417, 0.7721], ["Mg", 0.9585, 0.0804, 0.2699], ["O", 0.8273, 0.7727, 0.6439], ["Al", 0.9196, 0.5454, 0.4918], ["Mg", 0.0947, 0.5224, 0.7639], ["Mg", 0.7975, 0.7599, 0.4721], ["O", 0.2433, 0.7433, 0.9119], ["O", 0.4863, 0.0336, 0.5956], ["O", 0.634, 0.1171, 0.3224], ["Mg", 0.6879, 0.9583, 0.341], ["Mg", 0.1119, 0.2084, 0.1198], ["Mg", 0.3579, 0.8284, 0.9941], ["O", 0.1693, 0.3551, 0.0527], ["Mg", 0.7801, 0.0213, 0.0472], ["O", 0.3834, 0.2615, 0.9755], ["Mg", 0.7671, 0.9135, 0.7377], ["Mg", 0.7414, 0.236, 0.3701], ["Mg", 0.2593, 0.4778, 0.1473], ["O", 0.3404, 0.9322, 0.3858], ["Al", 0.4497, 0.6594, 0.6285], ["Mg", 0.4678, 0.1024, 0.979], ["O", 0.0941, 0.9798, 0.3101], ["O", 0.5179, 0.7694, 0.0122], ["Mg", 0.7418, 0.6414, 0.6969], ["Mg", 0.5669, 0.7494, 0.8454], ["O", 0.4556, 0.3019, 0.6476], ["O", 0.3631, 0.9849, 0.9188], ["O", 0.1413, 0.0836, 0.0024]]}, "structure_after_r2scan": {"lattice_angstrom": [[11.549, 0.054, -0.165], [0.054, 11.908, -0.063], [-0.165, -0.063, 11.583]], "sites_fractional": [["Mg", 0.266, 0.0227, 0.0754], ["Mg", 0.8756, 0.9848, 0.5032], ["Mg", 0.1764, 0.8537, 0.2466], ["Mg", 0.6814, 0.2244, 0.8985], ["O", 0.3331, 0.4299, 0.2967], ["O", 0.0535, 0.5861, 0.9364], ["O", 0.9691, 0.6877, 0.4599], ["O", 0.2473, 0.9396, 0.7051], ["Mg", 0.6157, 0.0381, 0.7134], ["O", 0.5586, 0.4689, 0.4101], ["Mg", 0.627, 0.3153, 0.6882], ["O", 0.6287, 0.8768, 0.7487], ["O", 0.3768, 0.5571, 0.5641], ["Mg", 0.9921, 0.9758, 0.9892], ["O", 0.0562, 0.0895, 0.7551], ["O", 0.2344, 0.094, 0.5333], ["Mg", 0.3259, 0.2214, 0.5879], ["Mg", 0.4268, 0.9523, 0.2416], ["Mg", 0.0267, 0.8489, 0.3924], ["O", 0.9712, 0.5058, 0.6255], ["O", 0.5527, 0.1334, 0.8287], ["O", 0.6476, 0.6047, 0.2397], ["Mg", 0.5439, 0.1423, 0.4708], ["O", 0.0374, 0.7669, 0.2294], ["Mg", 0.571, 0.85, 0.5857], ["Mg", 0.6655, 0.498, 0.8668], ["O", 0.7686, 0.5634, 0.458], ["O", 0.7178, 0.6619, 0.8615], ["Mg", 0.0945, 0.244, 0.722], ["Mg", 0.0065, 0.7581, 0.6178], ["Al", 0.3368, 0.7897, 0.4235], ["Mg", 0.6275, 0.5126, 0.5579], ["O", 0.848, 0.998, 0.8842], ["Mg", 0.8923, 0.1097, 0.7782], ["Mg", 0.8293, 0.7388, 0.9686], ["O", 0.7217, 0.4707, 0.6988], ["Mg", 0.4005, 0.5442, 0.3989], ["Mg", 0.8816, 0.8343, 0.1842], ["O", 0.2614, 0.2188, 0.7712], ["Mg", 0.0236, 0.4295, 0.9807], ["O", 0.8632, 0.1239, 0.419], ["O", 0.5739, 0.8689, 0.2295], ["Mg", 0.3514, 0.9725, 0.5742], ["Mg", 0.5283, 0.6119, 0.0963], ["Mg", 0.4838, 0.3409, 0.3308], ["O", 0.9922, 0.8089, 0.95], ["O", 0.7528, 0.3747, 0.2827], ["Mg", 0.025, 0.65, 0.1044], ["O", 0.6511, 0.8229, 0.4469], ["Mg", 0.8185, 0.1889, 0.5788], ["O", 0.2126, 0.3472, 0.5415], ["O", 0.9713, 0.2436, 0.2132], ["O", 0.5142, 0.2998, 0.1752], ["Mg", 0.8835, 0.3788, 0.717], ["O", 0.85, 0.8818, 0.3601], ["Mg", 0.2405, 0.3332, 0.903], ["Mg", 0.3573, 0.2387, 0.1436], ["Mg", 0.3287, 0.5904, 0.8968], ["Mg", 0.2693, 0.7903, 0.7554], ["Mg", 0.44, 0.2591, 0.8138], ["O", 0.0146, 0.9066, 0.5515], ["Mg", 0.0001, 0.4131, 0.2318], ["O", 0.1114, 0.7016, 0.7373], ["O", 0.0307, 0.3713, 0.8215], ["O", 0.1925, 0.7567, 0.3972], ["Mg", 0.579, 0.734, 0.3244], ["O", 0.4119, 0.0852, 0.1415], ["O", 0.2997, 0.8793, 0.149], ["O", 0.9082, 0.9977, 0.1361], ["Mg", 0.7705, 0.5403, 0.1173], ["Mg", 0.5839, 0.1458, 0.1595], ["O", 0.5823, 0.356, 0.8622], ["O", 0.4225, 0.6949, 0.3483], ["Mg", 0.0877, 0.6354, 0.3364], ["O", 0.7505, 0.8505, 0.0591], ["Al", 0.0929, 0.7195, 0.8886], ["O", 0.5966, 0.0089, 0.0435], ["Mg", 0.5091, 0.385, 0.0252], ["O", 0.6698, 0.2524, 0.5264], ["O", 0.7255, 0.1908, 0.0577], ["O", 0.4173, 0.6894, 0.7836], ["O", 0.4071, 0.2297, 0.4272], ["O", 0.2249, 0.1996, 0.2504], ["O", 0.5923, 0.6622, 0.6232], ["O", 0.3862, 0.528, 0.0458], ["Mg", 0.049, 0.373, 0.5232], ["O", 0.6323, 0.505, 0.0282], ["Mg", 0.2156, 0.0581, 0.8336], ["O", 0.8629, 0.6688, 0.1138], ["Mg", 0.3232, 0.4327, 0.6502], ["Mg", 0.8228, 0.2947, 0.1405], ["Mg", 0.1197, 0.0115, 0.6204], ["O", 0.3958, 0.7962, 0.5712], ["O", 0.7937, 0.0335, 0.6452], ["Al", 0.6865, 0.4965, 0.3369], ["O", 0.0011, 0.4681, 0.3935], ["O", 0.8961, 0.4296, 0.0864], ["O", 0.2559, 0.4738, 0.8004], ["O", 0.9617, 0.2703, 0.6099], ["O", 0.1102, 0.5403, 0.1988], ["Mg", 0.2619, 0.3079, 0.3784], ["Mg", 0.2317, 0.0703, 0.3674], ["Al", 0.6065, 0.8688, 0.0828], ["O", 0.783, 0.2429, 0.7627], ["Mg", 0.9591, 0.0833, 0.2762], ["O", 0.8395, 0.7654, 0.6453], ["Al", 0.921, 0.5515, 0.4882], ["Mg", 0.0896, 0.5229, 0.7655], ["Mg", 0.8028, 0.754, 0.4682], ["O", 0.241, 0.7363, 0.9224], ["O", 0.5158, 0.0184, 0.5769], ["O", 0.628, 0.1044, 0.3224], ["Mg", 0.6871, 0.9476, 0.3384], ["Mg", 0.1063, 0.2103, 0.121], ["Mg", 0.3528, 0.8286, 0.0018], ["O", 0.1643, 0.3542, 0.0534], ["Mg", 0.7695, 0.0227, 0.0329], ["O", 0.3861, 0.2656, 0.9745], ["Mg", 0.7991, 0.8968, 0.7472], ["Mg", 0.7402, 0.2281, 0.3691], ["Mg", 0.2563, 0.4766, 0.1473], ["O", 0.348, 0.9348, 0.3884], ["Al", 0.4424, 0.6663, 0.6359], ["Mg", 0.4659, 0.0748, 0.9601], ["O", 0.097, 0.9851, 0.3169], ["O", 0.5157, 0.7666, 0.0121], ["Mg", 0.7483, 0.6443, 0.7007], ["Mg", 0.5727, 0.7562, 0.8459], ["O", 0.4517, 0.3208, 0.6594], ["O", 0.3369, 0.9769, 0.9297], ["O", 0.1257, 0.0826, 0.008]]}, "run_times": ["r²SCAN and HSE06 on the channel's crystal in our DFT code (4 atoms): 11 s on 16 vCPUs (Intel Xeon).", "melt, quench and vibrations of the glass with PET-MAD, 6 runs (131 atoms): 1,140 to 2,102 s each on 4 vCPUs (AMD EPYC, Intel Xeon).", "r²SCAN relaxation of the glass in our DFT code, 6 runs (131 atoms): 103 to 447 s each on 16 vCPUs (AMD EPYC, Intel Xeon).", "levels of the glass in our DFT code, once with HSE06 and twice with dielectric-dependent PBE0, 6 runs (131 atoms): 285 to 595 s each on 16 vCPUs (AMD EPYC).", "melt and quench of the insulator on the channel with PET-MAD, 10 runs (308 atoms): 976 to 2,231 s each on 16 vCPUs (AMD EPYC, Intel Xeon).", "r²SCAN relaxation of the stack in our DFT code, 10 runs (398 atoms): 254 to 1,037 s each on 16 vCPUs (AMD EPYC, Intel Xeon)."]}